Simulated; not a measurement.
{"formula": "CeEr3S6", "space_group": "P2_1/m", "property": "a calculation that gave no result", "of": {"calculation": "small strains"}, "method": {"name": "small strains, for the crystal as relaxed in r²SCAN", "program": "Our DFT code for the ground state"}, "notes": ["The remaining notes are on the crystal's structure and ground state.", "Er is calculated as trivalent, with its 4f electrons held in the core, so their moment and levels are left out. Its PAW file is pslibrary's, regenerated with an added f projector that was set by agreement with VASP.", "r²SCAN leaves the 4f electron of trivalent Ce at the Fermi level, which can make an insulator a metal. A partly filled 4f shell has several states in r²SCAN, and a calculation can end in one that is up to 0.1 eV per atom above the lowest.", "Beside the open 4f shell of trivalent Ce, Eu or Yb, the gap in r²SCAN usually opens at the 4f levels, and was 4 to 8 times too narrow in our tests on five oxides.", "r²SCAN can choose the wrong magnetic order, or give one to a crystal that really has none."], "caution": "The crystal's structure or ground state is in some doubt; see the notes after the results.", "structure": {"cell": {"a": 11.007, "b": 3.965, "c": 11.265, "beta": 108.86}, "sites": [["Ce", "2e", 0.0498, 0.25, 0.1949], ["Er", "2e", 0.1611, 0.25, 0.5872], ["Er", "2e", 0.4429, 0.25, 0.3333], ["Er", "2e", 0.679, 0.25, 0.0012], ["S", "2e", 0.12, 0.25, 0.9633], ["S", "2e", 0.3935, 0.25, 0.5576], ["S", "2e", 0.478, 0.25, 0.1116], ["S", "2e", 0.7318, 0.25, 0.7709], ["S", "2e", 0.8025, 0.25, 0.2511], ["S", "2e", 0.918, 0.25, 0.5922]], "relaxed_in": "r²SCAN", "starting_structure": "a calculated one from the Materials Project"}, "ground_state": {"method": "r²SCAN", "program": "our DFT code", "energy_above_hull_meV_per_atom": 0, "magnetic_order_without_the_4f_moments_of_Er": "ferromagnetic", "kind_of_order_is_decided_in_this_method": false}, "notes_on_the_results": {"notes": ["A strained cell's electrons did not reach self-consistency.", "The remaining notes are on the crystal's structure and ground state.", "The magnetic order is undecided, since the lowest states are too close to rank with confidence.", "The gap depends on the order: in r²SCAN and on the same k-points, another state, with opposed spins and no net moment, has a gap that is 0.06 eV wider."]}, "run_times": {"this_calculation": ["Our DFT code, r²SCAN relaxation in a fixed cell for the elastic constants, with its SCF unconverged, 19 runs (40 atoms, 96 k-points, spin-polarised): 20 to 47 min each on 16 vCPUs (AMD EPYC), summing to 9.8 h.", "Our DFT code, r²SCAN relaxation in a fixed cell for the elastic constants (40 atoms, 96 k-points, spin-polarised, 7 steps): 37 min on 16 vCPUs (AMD EPYC).", "Together these used 167 vCPU-hours."]}}